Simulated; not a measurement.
{"formula": "Ag2GeTeS2", "space_group": "Imm2", "property": "orbital make-up of the electronic states", "method": {"name": "r²SCAN+rVV10, with Löwdin's projections of the states", "program": "our DFT code", "known_error": "In our tests on 61 crystals, our DFT code and VASP agreed within 0.05 eV on a centre and 1 point on a share nine times in ten, but another choice of orbitals often changes a share by 10 to 60% of itself, and typically moves a centre by 0.1 eV, or by 0.3 for an early metal's d and 0.7 for a metal's p."}, "notes": ["Our DFT code projects the states on free atoms' orbitals, made orthogonal by Löwdin's method, and our own script averages over energy, so counts and shares are approximate.", "A shell's centre is the mean energy of the middle 80% of its filled states, over all its element's atoms, and its marks are the means around their 10% and 90% points. Its count includes its share of the bonds, so a formally empty shell has one too.", "Energies are from the valence-band top, and states are counted down to −12 eV, or −17 for Ge 4s, Ge 4p, Te 5s, Te 5p and S 3p. A shell may have gaps between its marks, so its centre is a mean and needn't be a level. Weight in a distant band can pull a mark far out, and the centre too.", "The shares of the highest filled and the lowest empty state are means over any states that are degenerate with them. Those within 0.3 eV can differ, since a flatter band nearby can outweigh that state.", "The rest of the states lies in shells that aren't named, such as most elements' outer s, or in no orbital, as between the atoms. Most metals' empty p shells aren't projected on, so their neighbours' counts and shares take in part of that weight.", "These states are calculated without spin–orbit coupling, which would split Te 5p, and could mix or swap the make-up of the band edges.", "The remaining notes are on the crystal's structure and ground state.", "The ground state's two gaps alone don't show whether spin–orbit coupling has inverted the bands.", "r²SCAN+rVV10 puts Cu's and Ag's filled d levels too high, so such a compound's gap is typically 0.6 to 1.1 eV too narrow, and can close."], "structure": {"cell": {"a": 4.113, "b": 11.946, "c": 6.062}, "sites": [["Ag", "4d", 0, 0.3204, 0], ["Ge", "2a", 0, 0, 0.0779], ["Te", "2b", 0, 0.5, 0.3006], ["S", "4d", 0, 0.1576, 0.2643]], "relaxed_in": "r²SCAN+rVV10", "starting_structure": "a calculated one, made by putting other elements into a structure from the Materials Project or the Crystallography Open Database and relaxing it with the learned potential PET-OMat"}, "values": {"filled_shells": {"Ag 4d": {"electrons_per_atom": 9.8, "centre_eV": -3.63, "lower_mark_eV": -4.9, "upper_mark_eV": -1.8}, "Ge 4s": {"electrons_per_atom": 1.3, "centre_eV": -10.28, "lower_mark_eV": -14.5, "upper_mark_eV": -6.3}, "Ge 4p": {"electrons_per_atom": 2.3, "centre_eV": null, "lower_mark_eV": null, "upper_mark_eV": -2.3}, "Te 5s": {"electrons_per_atom": 1.8, "centre_eV": -11.6, "lower_mark_eV": -12.5, "upper_mark_eV": -6.3}, "Te 5p": {"electrons_per_atom": 4.3, "centre_eV": -3.09, "lower_mark_eV": -6.0, "upper_mark_eV": -0.8}, "S 3p": {"electrons_per_atom": 4.8, "centre_eV": -3.51, "lower_mark_eV": -6.0, "upper_mark_eV": -0.9}}, "shares_within_0.3_eV_of_the_valence_band_top_percent": {"S 3p": 56, "Ag 4d": 29, "Te 5p": 11, "Ge 4p": 1, "the rest": 2}, "shares_within_0.3_eV_of_the_conduction_band_bottom_percent": {"Te 5p": 27, "Ge 4s": 20, "Ge 4p": 16, "S 3p": 14, "Te 5s": 8, "Ag 4d": 4, "the rest": 13}, "shares_of_the_highest_filled_state_percent": {"S 3p": 52, "Ag 4d": 27, "Te 5p": 19, "Ge 4p": 1, "the rest": 2}, "shares_of_the_lowest_empty_state_percent": {"Ge 4s": 22, "Te 5p": 20, "Te 5s": 11, "S 3p": 9, "Ge 4p": 7, "Ag 4d": 2, "the rest": 29}}, "ground_state": {"method": "r²SCAN+rVV10", "program": "our DFT code", "energy_above_hull_meV_per_atom": 37, "magnetic_order": "none"}, "notes_on_the_results": {"notes": ["Part of Ge 4p lies far down, among the s bands, which pull its lower mark down to −13.2 eV, and can pull its centre too, which comes out at −6.00 eV, so neither is given as a value."]}, "run_times": {"this_property": ["Our DFT code, r²SCAN+rVV10 single point with density of states (6 atoms, 8×8×8 k-mesh, 14×14×14 k-mesh for the density of states): 28 s on 16 vCPUs (AMD EPYC)."]}}